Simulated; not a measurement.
{"material": "amorphous As₂₈Ge₁₇Se₅₅", "family": "infrared chalcogenide glasses", "design": {"base": "Se", "second": "Ge", "second_percent": 17, "third": "As", "third_percent": 28, "fourth": null, "fourth_percent": 0}, "nominal_atomic_percent": {"As": 28.0, "Ge": 17.0, "Se": 55.0}, "method": "One cell of this glass, which learned potentials quenched from the melt and DFT then relaxed. One cell's values scatter about the glass's. The melts were cooled under a load, which was chosen to bring six trial glasses near their measured densities. So fast a quench leaves more disorder than a real glass has, and the composition may really crystallise or unmix. VASP then calculated the cells in r²SCAN+rVV10 at one k-point, without spin. A learned potential proposes how the ions follow a strain or a field, and directions in which it slides are pinned. That can leave one cell's modulus a fifth too high. The moduli are Voigt's averages, an upper bound. Neighbours are counted within 0.4 Å of the sum of their covalent radii but not across four-membered rings, and their means are over the atoms. The mean bond length averages each kind of bond's median. The formation energy is from the elements' crystals and molecules, with no correction. The electrons' responses are plain r²SCAN's. The spectrum is of independent electrons on a finer mesh, with the empty bands raised by HSE06's shift. Tauc's line is fitted where α is 100,000 to 400,000 per cm. The index is at 1550 nm, from that spectrum alone. The index leaves out the defects' absorption, below the Tauc gap or under 0.25 eV in r²SCAN. A nearly gapless cell's index can be a fifth from the others'.", "check_against_measurements": {"summary": "Against measurements on chalcogenide films and glasses, this method's mean error, and its root-mean-square error in a change, were: density 3% low and 4% (32 cases, and 1 with no value); Young's modulus 14% low and 20% (32 cases); index 7% high and 11% (18 cases); dielectric constant κ 4% high and 24% (8 cases, and 2 with no value); Tauc gap 22% low and 29% (27 cases). Over amorphous materials of all sorts, they were 1% high and 2% for 50 bond lengths, and 1% high and 13% for 53 coordination numbers. Between like materials the Tauc gap did no better than predicting no change. There were too few cases to judge dielectric constant κ. No formation energy or thermal conductivity was compared.", "properties": {"density": {"bar": "met", "least_change_taken_as_resolved": "10%"}, "Young's modulus": {"bar": "missed, with an error in a change of 20%, against a bar of 13% and 44% for predicting no change", "least_change_taken_as_resolved": "22%"}, "refractive index": {"bar": "missed, with an error in a change of 11%, against a bar of 3.5% and 22% for predicting no change", "least_change_taken_as_resolved": "13%"}, "mean bond length": {"bar": "missed, with an error in a change of 2.7% among films, against a bar of 2% and 22% for predicting no change", "least_change_taken_as_resolved": "4%"}, "mean coordination number": {"bar": "missed, with an error in a change of 13% (15% among films), against a bar of 10% and 69% for predicting no change", "least_change_taken_as_resolved": "17%"}}, "failed": {"Tauc gap, between like materials": "an error in a change of 29%, against a bar of 9% and 24% for predicting no change"}}, "atoms_in_the_cell": {"As": 28, "Ge": 17, "Se": 55}, "density_g_per_cm3": 4.252, "youngs_modulus_gpa": 13.952, "mean_coordination": 2.62, "mean_bond_length_angstrom": 2.41, "formation_energy_ev_per_atom": -0.113, "bulk_modulus_gpa": 11.52, "shear_modulus_gpa": 5.374, "failures": [], "structure_from_the_learned_potential": {"cubic_cell_side_angstrom": 14.309, "positions_angstrom": {"As": [[8.107, 8.845, 6.907], [1.269, 4.996, 1.091], [10.172, 3.157, 11.548], [10.129, 10.573, 2.438], [3.87, 0.691, 0.447], [6.792, 3.64, 9.996], [10.44, 10.441, 14.303], [12.75, 6.912, 7.928], [8.833, 4.786, 12.845], [7.777, 2.711, 12.065], [6.507, 1.483, 5.719], [8.183, 9.238, 9.409], [12.563, 5.709, 12.882], [8.359, 12.657, 8.895], [5.394, 12.739, 7.718], [3.63, 12.808, 1.759], [8.185, 7.229, 0.635], [12.389, 0.06, 2.075], [14.259, 1.605, 4.874], [12.067, 1.102, 5.867], [6.839, 5.126, 3.264], [9.378, 14.06, 11.977], [2.347, 8.353, 11.394], [6.944, 13.194, 0.123], [10.982, 14.066, 4.076], [9.255, 3.214, 0.466], [8.179, 7.216, 3.158], [0.579, 0.797, 8.827]], "Ge": [[1.18, 6.136, 5.992], [1.674, 8.995, 8.09], [1.994, 10.146, 0.723], [1.459, 4.067, 13.144], [11.579, 14.204, 9.416], [14.143, 12.843, 2.87], [10.355, 11.309, 8.274], [4.856, 1.638, 7.55], [1.887, 0.807, 11.705], [9.421, 5.91, 8.723], [0.805, 9.611, 4.582], [9.726, 3.343, 4.042], [3.383, 11.565, 5.191], [4.266, 6.288, 13.567], [4.014, 4.081, 5.153], [7.702, 10.3, 2.149], [13.676, 9.004, 14.128]], "Se": [[7.211, 9.31, 0.029], [7.98, 12.236, 11.218], [3.93, 3.818, 7.514], [1.134, 10.854, 6.64], [0.755, 13.396, 10.529], [0.996, 13.763, 4.717], [13.638, 2.001, 2.599], [0.646, 1.831, 13.428], [12.364, 12.515, 7.912], [8.689, 3.662, 8.473], [3.189, 9.846, 9.669], [2.967, 9.518, 3.735], [0.277, 5.389, 11.608], [2.572, 7.0, 0.751], [1.169, 10.14, 12.564], [3.746, 4.203, 12.477], [4.226, 11.101, 0.234], [13.358, 10.66, 3.387], [14.04, 8.46, 9.344], [6.482, 13.408, 5.658], [11.168, 2.323, 13.599], [6.882, 12.516, 2.432], [12.653, 11.288, 14.086], [6.584, 8.933, 3.706], [13.943, 7.563, 4.865], [9.73, 7.085, 6.706], [4.795, 2.122, 4.078], [10.189, 4.714, 2.124], [9.323, 13.55, 0.034], [11.605, 5.655, 9.637], [13.364, 5.738, 0.9], [7.981, 4.363, 5.239], [3.356, 14.084, 7.44], [9.379, 0.499, 8.733], [9.156, 1.125, 3.391], [10.82, 8.515, 1.432], [4.943, 10.572, 6.841], [1.297, 12.705, 0.931], [10.543, 9.478, 9.731], [14.236, 5.031, 7.648], [12.793, 1.909, 9.395], [2.049, 2.369, 9.919], [11.567, 13.181, 11.555], [5.936, 1.41, 9.659], [6.259, 5.591, 0.289], [1.804, 4.532, 4.396], [4.634, 8.187, 12.213], [6.214, 1.097, 0.744], [7.814, 6.997, 10.086], [9.585, 10.559, 6.139], [5.053, 6.111, 4.491], [12.196, 8.01, 12.403], [3.912, 14.191, 12.5], [11.502, 3.42, 5.585], [2.962, 7.318, 7.003]]}}, "structure_relaxed_by_dft": {"cubic_cell_side_angstrom": 14.418, "positions_angstrom": {"As": [[8.139, 9.019, 7.047], [1.266, 4.994, 1.088], [10.315, 3.251, 11.61], [10.189, 10.55, 2.579], [3.971, 0.76, 0.397], [6.859, 3.674, 10.043], [10.504, 10.587, 0.124], [12.787, 7.081, 7.944], [8.845, 4.811, 12.892], [7.935, 2.695, 12.058], [6.558, 1.444, 5.646], [8.264, 9.353, 9.58], [12.586, 5.762, 13.037], [8.515, 12.816, 9.044], [5.478, 12.798, 7.803], [3.666, 13.034, 1.761], [8.3, 7.31, 0.655], [12.476, 0.036, 2.033], [14.163, 1.585, 4.931], [11.986, 0.845, 5.852], [6.864, 5.103, 3.228], [9.581, 14.195, 12.141], [2.358, 8.396, 11.573], [7.088, 13.162, 0.137], [10.921, 14.062, 3.941], [9.256, 3.278, 0.443], [8.274, 7.172, 3.197], [0.737, 0.888, 8.832]], "Ge": [[1.134, 6.214, 5.924], [1.679, 8.996, 8.161], [2.029, 10.262, 0.732], [1.439, 4.14, 13.214], [11.819, 14.308, 9.546], [14.281, 12.986, 2.871], [10.493, 11.418, 8.428], [4.977, 1.66, 7.538], [1.945, 0.892, 11.802], [9.443, 6.022, 8.756], [0.809, 9.74, 4.603], [9.717, 3.254, 4.035], [3.339, 11.721, 5.333], [4.277, 6.36, 13.715], [4.042, 4.076, 5.132], [7.761, 10.343, 2.266], [13.823, 9.052, 14.242]], "Se": [[7.295, 9.385, 0.123], [8.194, 12.357, 11.381], [4.064, 3.84, 7.502], [1.116, 10.894, 6.729], [0.866, 13.599, 10.551], [1.07, 14.012, 4.644], [13.533, 2.058, 2.676], [0.701, 1.881, 13.553], [12.568, 12.529, 8.118], [8.774, 3.75, 8.557], [3.245, 9.752, 9.755], [2.956, 9.761, 3.716], [0.125, 5.368, 11.705], [2.49, 7.056, 0.701], [1.173, 10.23, 12.647], [3.708, 4.334, 12.516], [4.268, 11.289, 0.27], [13.453, 10.836, 3.479], [14.198, 8.439, 9.457], [6.519, 13.462, 5.705], [11.195, 2.379, 13.718], [7.001, 12.599, 2.486], [12.755, 11.352, 14.321], [6.703, 8.911, 3.809], [14.09, 7.662, 4.707], [9.614, 7.147, 6.692], [4.783, 2.096, 4.049], [10.226, 4.706, 2.175], [9.471, 13.604, 0.074], [11.655, 5.758, 9.619], [13.445, 5.663, 0.938], [7.993, 4.322, 5.241], [3.474, 14.201, 7.576], [9.603, 0.496, 8.898], [9.16, 1.08, 3.218], [10.834, 8.531, 1.426], [4.916, 10.652, 6.917], [1.328, 12.81, 0.932], [10.636, 9.576, 9.895], [14.161, 5.151, 7.498], [12.983, 1.927, 9.284], [2.15, 2.46, 10.025], [11.835, 13.404, 11.737], [6.134, 1.427, 9.603], [6.261, 5.647, 0.31], [1.77, 4.437, 4.496], [4.62, 8.363, 12.491], [6.341, 0.996, 0.635], [7.891, 7.094, 10.207], [9.681, 10.685, 6.287], [5.031, 6.108, 4.39], [12.282, 8.08, 12.561], [3.941, 14.321, 12.583], [11.322, 3.152, 5.758], [2.931, 7.375, 6.933]]}}, "run_times": ["melt and quench on a learned NEP in LAMMPS, and an anneal on PET-MAD-S 1.6, 6 runs (100 atoms): 1,103 to 1,151 s each on 4 vCPUs (AMD EPYC).", "r²SCAN+rVV10 relaxation in VASP, 6 runs (100 atoms): 628 to 1,268 s each on 16 vCPUs (AMD EPYC, Intel Xeon).", "r²SCAN response to a field in VASP, 4 runs (100 atoms): 1,209 to 2,329 s each on 16 vCPUs (AMD EPYC, Intel Xeon).", "r²SCAN+rVV10 force constants in VASP, 4 runs (100 atoms): 415 to 793 s each on 16 vCPUs (AMD EPYC, Intel Xeon).", "r²SCAN+rVV10 elastic constants in VASP, 6 runs (100 atoms): 778 to 972 s each on 16 vCPUs (AMD EPYC, Intel Xeon).", "HSE06 levels in VASP, 4 runs (100 atoms): 146 to 194 s each on 16 vCPUs (AMD EPYC, Intel Xeon).", "r²SCAN optical spectrum in VASP, 4 runs (100 atoms): 339 to 543 s each on 16 vCPUs (AMD EPYC, Intel Xeon)."]}